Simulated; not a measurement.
{"formula": "YCu3Ni4O12", "space_group": "Im-3", "property": "plasma frequency and Fermi velocity", "method": {"name": "r²SCAN+U (U = 3 eV on Cu and 2.4 eV on Ni)", "program": "The DFT code and BoltzTraP2 26.3.1", "known_error": "In our tests on 28 metals, its plasma frequencies missed the measured ones by 13% in the median and were mostly too high, most of all in the magnets Fe and FeSn, at 1.7 and 2.6 times the measured."}, "notes": ["BoltzTraP2 interpolated the bands from 433 irreducible k-points. The sums over the Fermi surface are at 300 K, without spin–orbit coupling. The plasma frequency is Drude's, unscreened. All electrons are taken to have one mean free path λ, which isn't calculated. Correlations that make electrons heavier are left out.", "These figures depend on the U, and this method can leave a real Mott insulator metallic.", "These are the figures of the magnetic order that is given, and can change much with that order.", "The remaining notes are on the crystal's structure and ground state.", "r²SCAN+U can choose the wrong magnetic order, or give one to a crystal that really has none."], "caution": "The crystal's structure or ground state is in some doubt; see the notes after the results.", "values": {"plasma_frequency_eV": 2.51, "rms_fermi_velocity_1e5_m_per_s": 3.63, "resistivity_times_mean_free_path_1e-16_ohm_m2": 31.1, "spin_polarisation_of_current_percent": 100}, "structure": {"cell": {"a": 7.186}, "sites": [["Y", "2a", 0, 0, 0], ["Cu", "6b", 0, 0.5, 0.5], ["Ni", "8c", 0.25, 0.25, 0.25], ["O", "24g", 0, 0.171, 0.3058]], "relaxed_in": "r²SCAN+U (U = 3 eV on Cu and 2.4 eV on Ni)", "starting_structure": "a calculated one from the Materials Project"}, "ground_state": {"method": "r²SCAN+U", "program": "dft", "energy_above_hull_meV_per_atom": 38, "magnetic_order": "ferromagnetic"}, "notes_on_the_results": {"notes": ["The mean plasma frequency is 2.51 eV for the majority spin and 0.00 eV for the minority spin, which add in squares. In these sums the two spins have 0.17 and 0.00 states per eV and atom. With one relaxation time, the current's spin polarisation is 100%, in favour of the majority spin.", "The remaining notes are on the crystal's structure and ground state.", "The Ni ions lie on a symmetry axis and, by a rough count from the net moment, may have their d level partly filled, and no run started from a Jahn–Teller distortion that alternates from ion to ion. So r²SCAN+U could have missed a gap that needs such a distortion, or an order of the orbitals or charges.", "The crystal comes out as a metal with its U, which suits insulators: a U favours moments, and an order of charges or orbitals that would open a gap can be missed."]}, "run_times": {"this_property": ["r²SCAN+U single point with band energies, 8 runs (20 atoms, 8×8×8 k-mesh, spin-polarised): from 16 s (bands at 76 k-points) to 53 s (bands at 320 k-points) on 16 vCPUs (AMD EPYC), summing to 4.8 min.", "BoltzTraP2, band interpolation and Boltzmann transport, 4 runs (20 atoms, 8 bands): from 5 s (35 irreducible k-points) to 7 s (433 irreducible k-points) on 4 vCPUs (AMD EPYC), summing to 22 s.", "Together these used 78 vCPU-minutes."]}}